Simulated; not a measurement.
{"material": "amorphous La₆₀Ti₂₅Zr₁₀Si₅ oxide", "nominal_atomic_percent": {"La": 22.22, "O": 62.96, "Si": 1.85, "Ti": 9.26, "Zr": 3.7}, "how_its_cells_were_made": "The learned potential PET-MAD-S 1.6 cooled 6 melts of about 99 atoms (starting temperature 3900 to 4400 K) at 85 to 96 K/ps, with its pressure corrected to DFT's, to 45% of their starting temperature, and then to 300 K in a few ps. VASP, in r²SCAN+rVV10 without spin, then relaxed each glass's atoms and volume at 0 K. Springs kept the hot anions from pairing. So fast a quench leaves more disorder than a real glass has, and the composition may really crystallise or unmix.", "cell": "Number 2 of 6. One cell's values scatter about the glass's.", "atoms_in_the_cell": {"La": 22, "O": 61, "Si": 2, "Ti": 9, "Zr": 3}, "structure": {"method": "A learned potential's quench, last relaxed in r²SCAN+rVV10 by our DFT code.", "cubic_cell_side_angstrom": 11.257, "positions_angstrom": {"La": [[6.94, 9.9, 10.74], [7.12, 10.14, 6.86], [2.2, 2.08, 2.57], [7.78, 3.48, 11.06], [4.52, 7.59, 8.74], [11.19, 4.13, 5.08], [10.55, 9.16, 8.64], [10.24, 4.95, 8.72], [4.91, 0.54, 4.49], [8.48, 5.56, 3.42], [8.39, 1.5, 3.13], [7.64, 3.17, 6.3], [2.8, 4.17, 10.32], [9.44, 9.07, 3.88], [10.76, 0.09, 0.67], [1.94, 6.04, 2.97], [0.89, 1.76, 8.7], [3.37, 9.71, 1.85], [5.6, 6.78, 0.97], [5.03, 6.83, 5.22], [2.52, 10.0, 6.83], [5.33, 3.84, 3.16]], "O": [[9.47, 7.4, 2.15], [8.09, 0.83, 10.83], [4.38, 8.89, 11.03], [9.6, 9.31, 11.11], [6.38, 4.89, 4.89], [4.7, 5.38, 7.54], [3.81, 3.15, 1.05], [6.07, 9.25, 1.79], [0.57, 3.78, 9.87], [9.6, 5.12, 11.14], [9.44, 2.72, 1.22], [5.29, 2.8, 9.96], [4.89, 0.09, 6.65], [7.16, 1.11, 8.06], [7.1, 10.31, 4.1], [0.75, 2.43, 0.89], [3.12, 0.47, 8.68], [2.55, 11.03, 4.49], [10.57, 0.28, 9.62], [7.0, 5.0, 1.77], [5.51, 9.95, 8.75], [7.4, 4.53, 8.57], [1.16, 10.83, 2.39], [2.58, 9.11, 9.01], [8.98, 8.54, 6.25], [2.23, 10.82, 11.24], [6.46, 2.21, 1.46], [0.35, 1.28, 4.28], [0.78, 8.24, 7.07], [7.04, 7.69, 3.74], [0.73, 5.35, 7.13], [10.69, 4.78, 2.52], [2.66, 3.21, 7.98], [2.0, 7.9, 1.36], [0.59, 6.67, 4.75], [1.35, 5.38, 0.66], [3.34, 7.83, 6.61], [2.75, 6.44, 9.92], [4.35, 6.06, 2.84], [8.46, 10.24, 8.7], [1.68, 3.91, 3.63], [8.98, 5.5, 6.26], [8.94, 0.5, 5.73], [0.07, 10.09, 4.85], [5.02, 0.35, 10.61], [10.86, 2.4, 6.73], [9.07, 3.39, 4.38], [5.35, 2.92, 7.34], [11.19, 7.3, 10.29], [3.84, 2.67, 4.77], [5.26, 5.49, 10.21], [9.51, 10.86, 2.53], [7.4, 7.56, 11.03], [9.09, 7.13, 8.64], [2.98, 5.5, 5.44], [6.52, 7.63, 7.05], [4.76, 9.11, 4.02], [0.38, 11.14, 7.23], [9.25, 2.66, 9.08], [6.59, 2.09, 4.44], [4.24, 0.73, 2.05]], "Si": [[1.01, 11.03, 3.97], [6.28, 9.1, 3.38]], "Ti": [[10.68, 0.75, 5.93], [3.43, 10.32, 10.04], [10.85, 3.96, 0.93], [8.3, 7.05, 7.02], [1.53, 6.77, 6.34], [8.77, 0.89, 9.2], [1.52, 7.0, 11.09], [4.96, 1.74, 0.62], [5.67, 4.36, 8.77]], "Zr": [[9.35, 7.36, 0.17], [5.14, 1.08, 8.48], [3.67, 3.85, 6.43]]}}, "density": {"method": "The volume that VASP's r²SCAN+rVV10 gave after the learned potential's quench.", "known_error": "It was 4% from the measured density (root mean square) in 45 oxide glasses and dense films.", "g_per_cm3": 5.58}, "thermal_conductivity": {"method": "Calculated by the harmonic theory of Allen and Feldman, in r²SCAN+rVV10 without spin, by our plane-wave PAW DFT code. That relaxed the cell's atoms again at its volume, to 0.003 eV/Å, and found its force constants by perturbation theory, at 500 eV and Γ. They were interpolated to 4×4×4 wavevectors, with the long-ranged forces of the Born charges. A mode's diffusivity sums its couplings to the others by the heat flux, and we gave that sum's delta function a Gaussian's standard deviation of 0.97 meV, which is four spacings of the lower half of the modes. The modes have Bose–Einstein statistics, and the structure is frozen at every temperature. Anharmonicity, the long free paths of sound waves, any electrons' heat and a film's interfaces are left out.", "known_error": "It usually reads low, and it failed its check on films. For about 55 bulk oxide glasses at room temperature, it gave a median 0.8 of the measured value, and 0.65 to 1.1 for eight in ten. About a quarter of those were measured as diffusivities, which we multiplied by our own heat capacities. For 19 oxide and nitride films the median was 0.8 too, but that range was 0.5 to 1.6, and it predicted the changes between one laboratory's films no better than assuming none. In–Zn and In–Ga–Zn oxides read 0.45 to 0.75, and no oxide of Hf or Zr could be checked. Other temperatures are nearly unchecked, and the cold values can be much lower still, as Si₃N₄'s was at 100 K.", "cautions": ["Some of these results are doubtful; see the notes after them."], "at_300_k_w_per_m_k": 0.77, "along_x_y_and_z_at_300_k_w_per_m_k": [0.746, 0.79, 0.774], "by_temperature_w_per_m_k": {"100 K": 0.428, "150 K": 0.564, "200 K": 0.659, "250 K": 0.725, "300 K": 0.77, "400 K": 0.825, "500 K": 0.856, "600 K": 0.874}, "notes_on_the_results": {"cautions": ["In this cell, some interpolated modes away from Γ are imaginary, and are left out."]}}, "dielectric_response": {"method": "Perturbation theory in r²SCAN+rVV10 by our DFT code, on a shifted 2×2×2 mesh, with the ions' part from the harmonic modes at Γ. One soft mode can dominate that part in a cell.", "known_error": "These weren't themselves checked against measurements. In 356 oxide cells both constants were a median 2% above those of a method in VASP, whose static constant erred by about 25% against measured oxides. That one was 1.6 to 1.8 times too high for five of nine films with much La or Zr, and only 0.4 to 0.6 of the four highest measured constants, those of Nb₂O₅, SrTa₂O₆, LaLuO₃ and a bismuth borate.", "electronic_dielectric_constant": 4.28, "static_dielectric_constant": 24.1, "mean_born_charges_e": {"La": 4.22, "O": -2.46, "Si": 3.03, "Ti": 4.09, "Zr": 4.87}}, "run_times": ["r²SCAN+rVV10 relaxation, perturbation theory with a field and Allen–Feldman sums in our DFT code (97 atoms): 612 s on 16 vCPUs (AMD EPYC)."]}